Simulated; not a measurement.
{"material": "amorphous Al₈₂Hf₁₈ oxynitride with 48% N", "nominal_atomic_percent": {"Al": 35.93, "Hf": 7.89, "N": 26.97, "O": 29.22}, "how_its_cells_were_made": "The learned potential PET-MAD-S 1.6 cooled 6 melts of about 100 atoms (starting temperature 3700 to 4400 K) at 81 to 260 K/ps, with its pressure corrected to DFT's, to 45% of their starting temperature, and then to 300 K in a few ps. VASP, in r²SCAN+rVV10 without spin, then relaxed each glass's atoms and volume at 0 K. Springs kept the hot anions from pairing. So fast a quench leaves more disorder than a real glass has, and the composition may really crystallise or unmix.", "cell": "Number 4 of 6. One cell's values scatter about the glass's.", "atoms_in_the_cell": {"Al": 38, "Hf": 8, "N": 28, "O": 31}, "structure": {"method": "A learned potential's quench, last relaxed in r²SCAN+rVV10 by our DFT code.", "cubic_cell_side_angstrom": 10.646, "positions_angstrom": {"Al": [[0.86, 2.53, 7.04], [4.6, 8.16, 1.99], [6.13, 1.51, 6.31], [2.83, 1.6, 10.23], [6.62, 2.24, 3.21], [9.14, 0.73, 6.66], [10.35, 9.33, 0.41], [2.6, 9.48, 10.62], [0.88, 4.19, 2.22], [4.74, 3.4, 8.56], [0.03, 4.29, 9.8], [7.88, 8.31, 6.26], [5.01, 0.14, 1.42], [5.51, 2.87, 0.53], [5.57, 5.59, 0.26], [1.94, 5.14, 7.84], [1.91, 0.2, 5.52], [8.49, 8.14, 2.18], [3.37, 0.72, 7.68], [3.53, 3.32, 6.08], [1.88, 7.84, 6.53], [8.47, 8.84, 9.32], [7.62, 3.54, 9.51], [0.82, 9.72, 8.17], [5.45, 8.64, 9.67], [6.57, 0.75, 8.72], [0.88, 0.91, 2.31], [9.66, 6.45, 3.77], [6.85, 6.42, 8.35], [1.43, 7.17, 1.98], [5.1, 6.96, 5.57], [8.5, 0.65, 2.03], [2.75, 9.77, 2.95], [4.7, 9.18, 6.66], [6.49, 6.43, 2.92], [0.96, 7.06, 9.61], [2.68, 4.49, 0.13], [1.28, 4.85, 5.01]], "Hf": [[9.65, 6.1, 7.02], [6.7, 4.54, 5.96], [4.11, 4.79, 3.06], [6.46, 9.85, 3.85], [10.17, 9.29, 4.5], [8.63, 4.38, 1.52], [10.53, 1.45, 9.94], [9.5, 3.18, 4.45]], "N": [[8.25, 6.18, 2.56], [10.14, 0.42, 1.13], [2.17, 0.04, 9.2], [10.61, 4.93, 3.67], [10.54, 7.85, 2.9], [9.29, 3.03, 10.01], [1.22, 8.19, 0.36], [8.19, 7.59, 7.95], [6.66, 0.84, 1.89], [8.54, 9.8, 3.2], [1.49, 2.86, 10.57], [4.43, 4.25, 10.3], [10.0, 9.87, 9.27], [1.11, 6.11, 6.44], [2.32, 5.27, 1.82], [1.32, 10.52, 3.82], [5.68, 5.68, 4.39], [2.98, 4.32, 4.65], [4.44, 9.21, 0.41], [2.41, 1.8, 6.44], [9.2, 7.33, 5.35], [4.56, 9.89, 3.01], [6.13, 8.61, 5.56], [5.01, 6.33, 1.82], [6.25, 2.34, 9.49], [0.85, 9.48, 6.3], [7.01, 4.42, 0.42], [5.36, 3.11, 6.61]], "O": [[3.69, 2.04, 8.78], [7.35, 3.35, 4.45], [0.71, 3.89, 8.16], [5.32, 3.27, 2.44], [3.41, 10.22, 6.2], [2.02, 5.64, 9.57], [8.7, 9.82, 6.08], [8.78, 8.42, 0.45], [0.6, 2.56, 2.81], [7.62, 1.3, 7.32], [10.24, 6.02, 9.08], [1.55, 8.04, 8.29], [3.56, 7.68, 5.93], [10.47, 4.89, 0.87], [5.29, 0.37, 7.45], [8.8, 4.59, 6.01], [6.9, 9.78, 9.42], [6.23, 1.08, 4.63], [0.45, 3.45, 5.67], [6.58, 8.21, 2.52], [4.23, 1.55, 0.69], [7.46, 4.76, 8.21], [10.44, 1.32, 7.75], [3.43, 4.37, 7.55], [2.23, 10.65, 1.38], [4.58, 8.58, 8.24], [6.08, 6.95, 9.84], [2.85, 8.02, 2.63], [9.63, 1.34, 5.1], [8.53, 2.53, 2.52], [5.83, 6.17, 6.96]]}}, "density": {"method": "The volume that VASP's r²SCAN+rVV10 gave after the learned potential's quench.", "known_error": "It was 4% from the measured density (root mean square) in 45 oxide glasses and dense films.", "g_per_cm3": 4.6}, "thermal_conductivity": {"method": "Calculated by the harmonic theory of Allen and Feldman, in r²SCAN+rVV10 without spin, by our plane-wave PAW DFT code. That relaxed the cell's atoms again at its volume, to 0.003 eV/Å, and found its force constants by perturbation theory, at 500 eV and Γ. They were interpolated to 4×4×4 wavevectors, with the long-ranged forces of the Born charges. A mode's diffusivity sums its couplings to the others by the heat flux, and we gave that sum's delta function a Gaussian's standard deviation of 1.4 meV, which is four spacings of the lower half of the modes. The modes have Bose–Einstein statistics, and the structure is frozen at every temperature. Anharmonicity, the long free paths of sound waves, any electrons' heat and a film's interfaces are left out.", "known_error": "It usually reads low, and it failed its check on films. For about 55 bulk oxide glasses at room temperature, it gave a median 0.8 of the measured value, and 0.65 to 1.1 for eight in ten. About a quarter of those were measured as diffusivities, which we multiplied by our own heat capacities. For 19 oxide and nitride films the median was 0.8 too, but that range was 0.5 to 1.6, and it predicted the changes between one laboratory's films no better than assuming none. In–Zn and In–Ga–Zn oxides read 0.45 to 0.75, and no oxide of Hf or Zr could be checked. Other temperatures are nearly unchecked, and the cold values can be much lower still, as Si₃N₄'s was at 100 K.", "at_300_k_w_per_m_k": 1.09, "along_x_y_and_z_at_300_k_w_per_m_k": [1.09, 1.12, 1.05], "by_temperature_w_per_m_k": {"100 K": 0.405, "150 K": 0.645, "200 K": 0.837, "250 K": 0.982, "300 K": 1.09, "400 K": 1.23, "500 K": 1.31, "600 K": 1.36}}, "dielectric_response": {"method": "Perturbation theory in r²SCAN+rVV10 by our DFT code, on a shifted 2×2×2 mesh, with the ions' part from the harmonic modes at Γ. One soft mode can dominate that part in a cell.", "known_error": "These weren't themselves checked against measurements. In 356 oxide cells both constants were a median 2% above those of a method in VASP, whose static constant erred by about 25% against measured oxides. That one was 1.6 to 1.8 times too high for five of nine films with much La or Zr, and only 0.4 to 0.6 of the four highest measured constants, those of Nb₂O₅, SrTa₂O₆, LaLuO₃ and a bismuth borate.", "electronic_dielectric_constant": 3.98, "static_dielectric_constant": 12.0, "mean_born_charges_e": {"Al": 2.71, "Hf": 4.33, "N": -2.53, "O": -2.15}}, "notes_on_the_results": {"remarks": ["1 of the 6 melts showed Bragg peaks at first, and ended amorphous only when cooled again, faster."]}, "run_times": ["r²SCAN+rVV10 relaxation, perturbation theory with a field and Allen–Feldman sums in our DFT code (105 atoms): 433 s on 16 vCPUs (AMD EPYC)."]}